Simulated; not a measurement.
{"formula": "MoCl3", "space_group": "C2/m", "property": "one free layer's structure and bands, and the energy to peel it off the crystal", "method": {"name": "r²SCAN+U+rVV10 (U = 2.7 eV on Mo), with HSE06 for the gap that is marked so", "program": "dft", "known_error": "Layers with moments or a Hubbard U are all but untested against measurement, and in our tests of r²SCAN+rVV10 on others its exfoliation energies lay within the wide scatter of measurements for three crystals and 35% under the one measurement for a fourth, the gaps of 11 monolayers were on average a fifth narrower than tunnelling spectra give on a substrate (which itself narrows them), and the ionisation energies of three dichalcogenides were within 0.15 eV of the usual values on a substrate, so that with the narrow gaps their affinities came out 0.4 to 0.6 eV too large, while wide-gap BN's ionisation energy was 1.5 eV too small. Those tests were all without HSE06."}, "notes": ["The layer's gap and levels depend on the Hubbard U, and on the program: in our tests on three such layers, two programs' gaps differed by 0.03 to 0.5 eV.", "The layer's values leave out spin–orbit coupling.", "The free layer keeps the order of spins that it has within the crystal, and no other was tried.", "The shortest contact between the crystal's layers is Cl–Cl.", "The layer was relaxed with about 14 Å of vacuum between its images, keeping its symmetry, and wasn't tested for distortions or unstable vibrations. Its cell is converged to about 0.3% by its stress, with any steps made between relaxations in fixed cells.", "The space group and the ground state are the bulk crystal's, as are the sizes of the errors in the later notes, though their warnings about the method hold for the layer too.", "The remaining notes are on the crystal's structure and ground state.", "r²SCAN+U+rVV10 can choose the wrong magnetic order, or give one to a crystal that really has none."], "caution": "Some of these results are doubtful; see the notes after them.", "values": {"exfoliation_energy_meV_per_Å2": 12.8, "exfoliation_energy_meV_per_atom": 53, "layer_band_gap_eV": 3.94, "layer_gap_is_direct": null, "layer_least_direct_gap_eV": 3.96, "layer_least_direct_gap_at": "a point 0.6 of the way from Γ to K", "layer_band_gap_hse06_eV": 3.73, "layer_ionisation_energy_eV": 7.55, "layer_electron_affinity_eV": 3.61, "layer_magnetic_order": "antiferromagnetic", "layer_thickness_between_outermost_nuclei_Å": 2.83, "layer_strain_when_freed_percent": 0.0, "layer_spacing_in_the_crystal_Å": 5.87, "shortest_contact_between_layers_Å": 3.64}, "structure": {"free_layer": {"layer_group_in_its_standard_setting": "p-31m", "cell": {"a": 6.194, "b": 6.194, "gamma": 120.0}, "columns": ["element", "x", "y", "height_Å", "moment_within_its_sphere_μB"], "atoms": [["Mo", 0.3333, 0.6667, 0.0, 2.13], ["Mo", 0.6667, 0.3333, 0.0, -2.13], ["Cl", 0.0, 0.6544, -1.417, 0.0], ["Cl", 0.3456, 0.3456, -1.417, 0.0], ["Cl", 0.6544, 0.0, -1.417, 0.0], ["Cl", 0.0, 0.3456, 1.417, 0.0], ["Cl", 0.3456, 0.0, 1.417, 0.0], ["Cl", 0.6544, 0.6544, 1.417, 0.0]], "relaxed_in": "r²SCAN+U+rVV10 (U = 2.7 eV on Mo)"}, "bulk_crystal": {"cell": {"a": 6.196, "b": 10.726, "c": 6.207, "beta": 109.05}, "sites": [["Mo", "4g", 0, 0.1664, 0], ["Cl", "4i", 0.2338, 0, 0.2421], ["Cl", "8j", 0.2503, 0.328, 0.2399]], "relaxed_in": "r²SCAN+U+rVV10 (U = 2.7 eV on Mo)", "starting_structure": "a calculated one from the Materials Project"}}, "ground_state": {"method": "r²SCAN+U+rVV10", "program": "dft", "energy_above_hull_meV_per_atom": 0, "magnetic_order": "antiferromagnetic"}, "notes_on_the_results": {"notes": ["The layer's gap comes out indirect, with its valence top at M and its conduction bottom at a point 0.6 of the way from Γ to K, but by under 0.1 eV, too little for the method to settle.", "In HSE06, by the DFT code, at the same positions and without spin–orbit coupling, the layer's gap is 3.73 eV. The crystal's gap in HSE06 is 3.57 eV.", "The remaining notes are on the crystal's structure and ground state.", "A U works against bonds between atoms of Mo or W, and favours moments in their place. In this crystal, atoms of Mo or W have moments, and their polyhedra share edges or faces. Not all such neighbours really bond. But if these do, their moments, their couplings and the gap may be false, and a form with shorter bonds may be more stable.", "The gap in r²SCAN+U+rVV10 may be too narrow, but a U on Mo or W can also open a gap in a crystal that is really a metal."]}, "run_times": {"this_property": ["r²SCAN+U+rVV10 single point, 5 runs (8 atoms, spin-polarised): from 15 s (16 k-points, cell with vacuum) to 21 s (80 k-points) on 4 vCPUs (AMD EPYC), summing to 98 s.", "r²SCAN+U+rVV10 single point, 3 runs (8 atoms, 80 k-points, spin-polarised): 7 to 10 s each on 16 vCPUs (AMD EPYC), summing to 26 s.", "r²SCAN+U+rVV10 relaxation in a fixed cell, 2 runs (8 atoms, 16 k-points, spin-polarised, cell with vacuum, 4 steps): 20 to 25 s each on 4 vCPUs (AMD EPYC).", "r²SCAN+U+rVV10 single point with band energies, 2 runs (8 atoms, 16 k-points, spin-polarised, cell with vacuum): 12 s (bands at 18 k-points) and 19 s (bands at 34 k-points) on 16 vCPUs (AMD EPYC).", "r²SCAN+U+rVV10 single point with band energies (8 atoms, 16 k-points, bands at 11 k-points, spin-polarised, cell with vacuum): 24 s on 4 vCPUs (AMD EPYC).", "HSE06 single point with band energies, 2 runs (8 atoms, spin-polarised): 21 s (3×3×3 k-mesh, bands at 7 k-points) and 45 s (12 k-points, bands at 3 k-points, cell with vacuum) on 16 vCPUs (AMD EPYC).", "PBEsol+U single point, 2 runs (8 atoms, spin-polarised): 7 s (18 k-points) and 8 s (9 k-points, cell with vacuum) on 4 vCPUs (AMD EPYC).", "HSE06 single point, 2 runs (8 atoms, spin-polarised): 11 s (3×3×3 k-mesh) and 18 s (12 k-points, cell with vacuum) on 16 vCPUs (AMD EPYC).", "Together these used 53 vCPU-minutes."]}}